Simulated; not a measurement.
{"material": "amorphous Si₆₆C₂₉O₅ at 2.501 g/cm³", "family": "covalent amorphous films", "design": {"base": "Si", "second": "O", "second_percent": 5, "third": "C", "third_percent": 29, "fourth": null, "fourth_percent": 0, "packing": 101}, "nominal_atomic_percent": {"C": 29.0, "O": 5.0, "Si": 66.0}, "method": "One cell of this glass, which learned potentials quenched from the melt and DFT then relaxed. One cell's values scatter about the glass's. Springs hindered gas molecules from forming while it was hot, and O from bonding to C or H. The density is an input. So fast a quench leaves far more dangling bonds than a real film has, and the composition may really crystallise or unmix. VASP then calculated the cells in r²SCAN+rVV10 at one k-point, without spin. A cell counts as relaxed if no force is over 0.15 eV/Å. A learned potential proposes how the ions follow a strain or a field, and directions in which it slides are pinned. That can leave one cell's modulus a fifth too high. The moduli are Voigt's averages, an upper bound. Neighbours are counted within 0.4 Å of the sum of their covalent radii but not across four-membered rings, and their means are over the atoms other than hydrogen. The mean bond length averages each kind of bond's median, and leaves out bonds to hydrogen. The formation energy is from the elements' crystals and molecules, whose runs had their own cutoff and k-meshes, with no correction. The electrons' responses are plain r²SCAN's. The spectrum is of independent electrons on a finer mesh, with the empty bands raised by HSE06's shift. The index is at 633 nm, from ε∞ in a finite field, with that spectrum's dispersion. A defect's absorption can pull a cell's index below √ε∞.", "check_against_measurements": {"summary": "Against measurements on deposited films, at their measured densities, this method's mean error, and its root-mean-square error in a change, were: Young's modulus 15% high and 31% (9 cases, and 4 with no value); index 31% high and 76% (10 cases, and 7 with no value); dielectric constant κ 4% low and 23% (13 cases, and 1 with no value). Over amorphous materials of all sorts, they were 1% high and 2% for 50 bond lengths, and 1% high and 13% for 53 coordination numbers. The index did no better than predicting no change. No formation energy or thermal conductivity was compared.", "properties": {"Young's modulus": {"bar": "missed, with an error in a change of 31%, against a bar of 22% and 143% for predicting no change", "least_change_taken_as_resolved": "37%"}, "dielectric constant κ": {"bar": "missed, with an error in a change of 23%, against a bar of 15% and 40% for predicting no change", "least_change_taken_as_resolved": "27%"}, "mean bond length": {"bar": "missed, with an error in a change of 2.7% among films, against a bar of 2% and 22% for predicting no change", "least_change_taken_as_resolved": "4%"}, "mean coordination number": {"bar": "missed, with an error in a change of 13% (15% among films), against a bar of 10% and 69% for predicting no change", "least_change_taken_as_resolved": "17%"}}, "failed": {"refractive index": "an error in a change of 76%, against a bar of 3.5% and 18% for predicting no change"}}, "atoms_in_the_cell": {"C": 29, "O": 5, "Si": 66}, "density_g_per_cm3": 2.501, "youngs_modulus_gpa": 172.743, "mean_coordination": 3.84, "mean_bond_length_angstrom": 2.076, "formation_energy_ev_per_atom": 0.044, "pressure_gpa": -3.56, "bulk_modulus_gpa": 94.712, "shear_modulus_gpa": 72.216, "electronic_dielectric_constant": 10.776, "hse06_gap_between_levels_at_gamma_ev": 0.703, "failures": [], "structure_from_the_learned_potential": {"cubic_cell_side_angstrom": 11.485, "positions_angstrom": {"C": [[4.532, 5.613, 8.797], [10.953, 1.826, 3.595], [10.227, 0.192, 10.843], [9.919, 10.604, 2.349], [5.532, 8.357, 10.087], [2.954, 8.031, 8.307], [2.177, 5.679, 4.872], [4.37, 7.844, 4.386], [5.216, 5.249, 4.514], [0.778, 10.664, 4.179], [9.418, 11.248, 5.396], [7.877, 7.607, 0.829], [5.906, 11.39, 0.594], [2.574, 8.569, 11.227], [7.028, 10.023, 3.025], [5.001, 8.702, 1.608], [2.842, 7.365, 6.925], [1.894, 8.703, 2.619], [2.98, 10.197, 6.239], [8.002, 1.379, 2.736], [5.627, 8.47, 7.231], [7.251, 11.354, 0.354], [3.413, 4.879, 8.459], [8.003, 9.642, 9.502], [11.122, 8.839, 0.228], [1.298, 10.508, 9.437], [4.891, 4.753, 5.923], [3.788, 10.673, 3.213], [1.285, 11.273, 1.037]], "O": [[8.292, 5.506, 2.589], [4.211, 6.393, 11.475], [3.51, 5.869, 2.374], [4.066, 3.753, 0.882], [5.999, 5.385, 1.549]], "Si": [[6.764, 1.753, 3.981], [6.751, 8.285, 2.269], [0.922, 2.431, 8.518], [4.389, 0.371, 11.032], [7.875, 10.027, 4.822], [1.85, 7.556, 9.748], [1.068, 5.384, 10.456], [1.008, 4.889, 3.525], [6.123, 7.006, 4.248], [10.614, 0.004, 3.86], [9.426, 3.174, 9.745], [7.877, 4.56, 10.673], [4.995, 3.409, 4.407], [0.276, 5.948, 1.262], [9.885, 7.675, 1.175], [1.293, 1.723, 0.858], [1.949, 10.611, 2.689], [1.18, 2.513, 3.063], [10.66, 4.81, 4.898], [4.436, 5.304, 1.158], [2.555, 3.683, 9.584], [0.624, 8.736, 4.042], [11.403, 0.312, 9.202], [6.138, 0.152, 5.558], [6.144, 9.628, 8.778], [11.148, 4.457, 8.72], [9.099, 1.444, 6.269], [3.693, 6.139, 3.98], [8.391, 11.341, 10.287], [1.434, 1.803, 6.356], [5.999, 1.496, 7.509], [7.368, 8.105, 10.523], [8.894, 4.331, 3.566], [8.029, 6.357, 9.2], [6.233, 4.898, 9.027], [4.349, 8.077, 0.007], [9.564, 9.158, 8.464], [2.319, 10.49, 11.092], [7.119, 8.073, 6.097], [4.717, 11.469, 8.8], [1.252, 10.911, 5.936], [4.759, 7.47, 8.621], [10.953, 2.544, 5.354], [2.982, 2.086, 4.637], [8.998, 7.231, 7.306], [7.541, 5.773, 1.158], [10.447, 1.981, 0.105], [8.207, 1.478, 8.495], [9.509, 2.363, 2.433], [3.728, 8.783, 2.974], [8.138, 11.181, 2.07], [5.372, 10.507, 2.191], [6.114, 3.83, 6.975], [10.925, 6.018, 6.838], [1.324, 7.112, 5.784], [10.533, 10.712, 6.982], [3.904, 11.376, 4.96], [10.963, 10.612, 0.772], [9.842, 8.828, 3.234], [3.375, 2.541, 11.431], [4.001, 8.552, 6.064], [3.255, 5.443, 6.642], [2.816, 10.067, 8.178], [7.771, 3.293, 5.395], [0.025, 8.957, 9.825], [1.271, 8.059, 1.014]]}}, "structure_relaxed_by_dft": {"cubic_cell_side_angstrom": 11.485, "positions_angstrom": {"C": [[4.528, 5.625, 8.79], [10.96, 1.821, 3.578], [10.229, 0.198, 10.82], [9.919, 10.579, 2.334], [5.526, 8.338, 10.075], [2.97, 8.067, 8.311], [2.161, 5.686, 4.899], [4.388, 7.85, 4.388], [5.23, 5.267, 4.536], [0.78, 10.662, 4.161], [9.415, 11.233, 5.389], [7.878, 7.608, 0.817], [5.908, 11.4, 0.603], [2.577, 8.573, 11.214], [7.027, 10.0, 3.039], [5.008, 8.705, 1.594], [2.84, 7.389, 6.924], [1.903, 8.701, 2.617], [2.976, 10.224, 6.241], [8.046, 1.343, 2.764], [5.623, 8.509, 7.214], [7.257, 11.361, 0.346], [3.424, 4.869, 8.444], [8.0, 9.629, 9.487], [11.132, 8.833, 0.215], [1.305, 10.519, 9.42], [4.872, 4.788, 5.964], [3.793, 10.69, 3.202], [1.277, 11.273, 1.023]], "O": [[8.32, 5.518, 2.546], [4.2, 6.387, 0.002], [3.502, 5.865, 2.403], [4.053, 3.757, 0.904], [5.989, 5.393, 1.581]], "Si": [[6.883, 1.644, 4.053], [6.749, 8.282, 2.272], [0.918, 2.442, 8.523], [4.394, 0.394, 11.049], [7.885, 9.977, 4.829], [1.862, 7.564, 9.732], [1.085, 5.381, 10.416], [1.014, 4.875, 3.522], [6.135, 7.014, 4.253], [10.62, 11.48, 3.84], [9.444, 3.193, 9.728], [7.856, 4.514, 10.703], [5.043, 3.431, 4.531], [0.308, 5.957, 1.251], [9.897, 7.663, 1.155], [1.3, 1.72, 0.854], [1.957, 10.615, 2.673], [1.199, 2.507, 3.066], [10.645, 4.818, 4.884], [4.426, 5.311, 1.18], [2.59, 3.648, 9.582], [0.622, 8.732, 4.02], [11.413, 0.313, 9.177], [6.148, 0.079, 5.581], [6.132, 9.626, 8.788], [11.141, 4.468, 8.695], [9.034, 1.425, 6.238], [3.686, 6.162, 4.006], [8.383, 11.337, 10.277], [1.402, 1.833, 6.354], [5.977, 1.498, 7.506], [7.37, 8.086, 10.514], [8.892, 4.355, 3.533], [7.989, 6.306, 9.205], [6.192, 4.859, 9.125], [4.348, 8.075, 11.485], [9.561, 9.131, 8.458], [2.32, 10.494, 11.079], [7.123, 8.072, 6.098], [4.714, 11.481, 8.816], [1.249, 10.929, 5.913], [4.765, 7.477, 8.582], [10.9, 2.547, 5.337], [3.004, 2.053, 4.669], [8.966, 7.197, 7.323], [7.518, 5.785, 1.145], [10.462, 1.993, 0.077], [8.188, 1.491, 8.502], [9.532, 2.38, 2.408], [3.736, 8.787, 2.968], [8.136, 11.146, 2.067], [5.37, 10.499, 2.183], [6.084, 3.84, 7.032], [10.905, 6.021, 6.828], [1.298, 7.145, 5.797], [10.531, 10.718, 6.996], [3.922, 11.363, 4.965], [10.961, 10.608, 0.759], [9.853, 8.797, 3.226], [3.379, 2.553, 11.448], [4.003, 8.566, 6.055], [3.227, 5.485, 6.644], [2.828, 10.083, 8.179], [7.714, 3.399, 5.371], [0.035, 8.948, 9.816], [1.285, 8.072, 1.006]]}}, "run_times": ["melt and quenches on learned NEPs in LAMMPS, and an anneal on PET-MAD-S 1.6, 6 runs (100 atoms): 5,786 to 7,312 s each on 4 vCPUs (AMD EPYC).", "r²SCAN+rVV10 relaxation in VASP, 6 runs (100 atoms): 434 to 1,703 s each on 16 vCPUs (AMD EPYC, Intel Xeon).", "r²SCAN response to a field in VASP, with no result, 2 runs: 58 to 89 s each on 16 vCPUs (AMD EPYC).", "r²SCAN+rVV10 elastic constants in VASP, 6 runs (100 atoms): 868 to 1,267 s each on 16 vCPUs (AMD EPYC).", "HSE06 levels in VASP, 4 runs (100 atoms): 110 to 662 s each on 16 vCPUs (AMD EPYC).", "r²SCAN optical spectrum in VASP, 4 runs (100 atoms): 421 to 602 s each on 16 vCPUs (AMD EPYC, Intel Xeon).", "r²SCAN response to a field in VASP, 2 runs (100 atoms): 1,291 to 2,496 s each on 16 vCPUs (AMD EPYC).", "r²SCAN+rVV10 force constants in VASP, 2 runs (100 atoms): 551 to 700 s each on 16 vCPUs (AMD EPYC)."]}